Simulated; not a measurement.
{"formula": "Sb2TeCl", "space_group": "R-3m", "property": "orbital make-up of the electronic states", "method": {"name": "r²SCAN+rVV10, with Löwdin's projections of the states", "program": "our DFT code", "known_error": "In our tests on 61 crystals, our DFT code and VASP agreed within 0.05 eV on a centre and 1 point on a share nine times in ten, but another choice of orbitals often changes a share by 10 to 60% of itself, and typically moves a centre by 0.1 eV, or by 0.3 for an early metal's d and 0.7 for a metal's p."}, "notes": ["Our DFT code projects the states on free atoms' orbitals, made orthogonal by Löwdin's method, and our own script averages over energy, so counts and shares are approximate.", "A shell's centre is the mean energy of the middle 80% of its filled states, over all its element's atoms, and its marks are the means around their 10% and 90% points. Its count includes its share of the bonds, so a formally empty shell has one too.", "Energies are from the valence-band top, and states are counted down to −17 eV. A shell may have gaps between its marks, so its centre is a mean and needn't be a level. Weight in a distant band can pull a mark far out, and the centre too.", "The shares of the highest filled and the lowest empty state are means over any states that are degenerate with them. Those within 0.3 eV can differ, since a flatter band nearby can outweigh that state.", "The rest of the states lies in shells that aren't named, such as most elements' outer s, or in no orbital, as between the atoms.", "These states are calculated without spin–orbit coupling, which would split Sb 5p and Te 5p, and could mix or swap the make-up of the band edges.", "The remaining notes are on the crystal's structure and ground state.", "Without spin–orbit coupling, a narrow gap in r²SCAN+rVV10 of a compound of Sb, Te, Hg or Tl can be too wide as well as too narrow."], "caution": "The crystal's structure or ground state is in some doubt; see the notes after the results.", "values": {"filled_shells": {"Sb 5s": {"electrons_per_atom": 1.9, "centre_eV": -8.92, "lower_mark_eV": -12.1, "upper_mark_eV": -2.9}, "Sb 5p": {"electrons_per_atom": 2.8, "centre_eV": -3.49, "lower_mark_eV": null, "upper_mark_eV": -0.9}, "Te 5s": {"electrons_per_atom": 1.9, "centre_eV": -11.96, "lower_mark_eV": -13.3, "upper_mark_eV": -8.0}, "Te 5p": {"electrons_per_atom": 4.2, "centre_eV": -3.47, "lower_mark_eV": -6.8, "upper_mark_eV": -1.9}, "Cl 3p": {"electrons_per_atom": 5.4, "centre_eV": -4.33, "lower_mark_eV": -5.9, "upper_mark_eV": -2.4}}, "shares_within_0.3_eV_of_the_valence_band_top_percent": {"Sb 5p": 74, "Sb 5s": 10, "Te 5p": 9, "Cl 3p": 2, "Te 5s": 1, "the rest": 3}, "shares_within_0.3_eV_of_the_conduction_band_bottom_percent": {"Sb 5p": 61, "Te 5p": 17, "Te 5s": 9, "Sb 5s": 4, "Cl 3p": 2, "the rest": 7}, "shares_of_the_highest_filled_state_percent": {"Sb 5p": 54, "Te 5p": 24, "Sb 5s": 12, "Cl 3p": 3, "Te 5s": 1, "the rest": 5}, "shares_of_the_lowest_empty_state_percent": {"Sb 5p": 67, "Te 5s": 12, "Te 5p": 9, "Sb 5s": 3, "Cl 3p": 1, "the rest": 8}}, "structure": {"cell": {"a": 4.172, "c": 51.402}, "sites": [["Sb", "6c", 0, 0, 0.0649], ["Sb", "6c", 0, 0, 0.182], ["Te", "6c", 0, 0, 0.3019], ["Cl", "6c", 0, 0, 0.4293]], "relaxed_in": "r²SCAN+rVV10", "starting_structure": "a calculated one, made by putting other elements into a structure from the Materials Project or the Crystallography Open Database and relaxing it with the learned potential PET-OMat"}, "ground_state": {"method": "r²SCAN+rVV10", "program": "our DFT code", "energy_above_hull_meV_per_atom": 36, "magnetic_order": "none"}, "notes_on_the_results": {"notes": ["Part of Sb 5p lies far down, among the s bands, which pull its lower mark down to −8.8 eV, so that isn't given as a value.", "The remaining notes are on the crystal's structure and ground state.", "The crystal's relaxation moved far from the starting structure.", "Spin–orbit coupling takes the ground state's density of states at the Fermi level from 0.00 to 0.04 per eV per atom."]}, "run_times": {"this_property": ["Our DFT code, r²SCAN+rVV10 single point with density of states (8 atoms, 8×8×8 k-mesh, 15×15×15 k-mesh for the density of states): 47 s on 16 vCPUs (Intel Xeon)."]}}